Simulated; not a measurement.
{"formula": "Co2(TeO3)F2", "space_group": "Pnma", "property": "phonon spectrum", "method": {"name": "harmonic phonons by finite displacements in r²SCAN+U", "program": "The DFT code for the forces and phonopy 4.13 for the interpolation, with our own scripts for the force constants and sums", "known_error": "In our tests of r²SCAN on magnetic insulators, mostly with a U, the highest optical frequency at Γ, without any longitudinal shift, was typically 1% from the measured one and at worst 35% (17 crystals), and the entropy, which lacks the spins' part, up to 22% too low (4)."}, "notes": ["The force constants are from frozen waves at 8 distinct wavevectors, on a superlattice that is at least 10 Å across.", "The LO–TO splitting is from Born charges and ε∞ found by perturbation theory with PBEsol+U, on the crystal as relaxed in PBEsol+U, with a U of 3.32 eV on Co, so the longitudinal modes and the highest frequency are less sure than the rest.", "The sums over the modes are given whether or not the crystal survives to each temperature, and leave out anharmonicity, thermal expansion and the spins' part.", "An instability between the calculated wavevectors could be missed, as could a weak one to a uniform strain.", "The Debye temperature is that of a Debye spectrum with the same mean frequency, and can lie far from the usual one, which rests on the sound waves.", "The dispersion's lines are in the reciprocal axes of the conventional cell, and run from Γ up to the wave that doubles the primitive cell. A point with * is interpolated, which is least sure for the lowest branches, and can make a real mode imaginary. At ζ = 0 the longitudinal modes have their shift for that direction. Only the lowest and the highest modes are listed, and … stands for the rest.", "Wavevectors q are in the reciprocal axes of the conventional cell.", "The values leave out spin–orbit coupling.", "The remaining notes are on the crystal's structure and ground state.", "In our tests on oxides, the gap in r²SCAN with a U missed measured ones by 0.5 eV on average, and was about as often too wide as too narrow.", "r²SCAN+U can choose the wrong magnetic order, or give one to a crystal that really has none."], "structure": {"cell": {"a": 7.444, "b": 10.227, "c": 5.291}, "sites": [["Co", "8d", 0.0866, 0.0666, 0.2422], ["Te", "4c", 0.3013, 0.25, 0.6817], ["O", "4c", 0.1467, 0.25, 0.3935], ["O", "8d", 0.0407, 0.6166, 0.0842], ["F", "8d", 0.1619, 0.5419, 0.5752]], "relaxed_in": "r²SCAN+U (U = 2.3 eV on Co)", "starting_structure": "a measured one from the Crystallography Open Database"}, "values": {"has_imaginary_modes": false, "highest_frequency_cm-1": 793, "optical_frequencies_at_gamma_cm-1": [72, 90, 92, 96, 98, 101, 113, 115, 117, 119, 127, 128, 134, 135, 139, 144, 144, 152, 159, 161, 169, 174, 176, 178, 178, 179, 184, 184, 190, 191, 208, 214, 218, 219, 222, 223, 224, 232, 233, 236, 236, 237, 241, 246, 263, 267, 268, 269, 269, 274, 277, 283, 285, 286, 287, 288, 305, 306, 310, 324, 332, 336, 337, 346, 347, 364, 367, 380, 387, 388, 391, 400, 426, 445, 455, 457, 458, 460, 476, 498, 499, 621, 624, 645, 660, 661, 673, 747, 747, 748, 778, 782, 793], "frequencies_at_zone_boundary_cm-1": {"q = (0, 1/2, 0)": [46, 46, 48, 48, 85, 85, 99, 99, 102, 102, 122, 122, 127, 127, 133, 133, 141, 141, 142, 142, 148, 148, 174, 174, 176, 176, 180, 180, 180, 180, 191, 191, 193, 193, 209, 209, 210, 210, 222, 222, 236, 236, 239, 239, 248, 248, 260, 260, 262, 262, 279, 279, 281, 281, 285, 285, 291, 291, 302, 302, 305, 305, 325, 325, 338, 338, 356, 356, 357, 357, 385, 385, 401, 401, 414, 414, 449, 449, 457, 457, 486, 486, 490, 490, 622, 622, 648, 648, 697, 697, 748, 748, 780, 780, 782, 782], "q = (1/2, 0, 0)": [58, 58, 59, 59, 92, 92, 102, 102, 102, 102, 110, 110, 113, 113, 134, 134, 146, 146, 152, 152, 158, 158, 164, 164, 169, 169, 184, 184, 186, 186, 196, 196, 199, 199, 206, 206, 222, 222, 226, 226, 237, 237, 238, 238, 246, 246, 255, 255, 258, 258, 267, 267, 274, 274, 276, 276, 288, 288, 294, 294, 316, 316, 316, 316, 342, 342, 353, 353, 364, 364, 390, 390, 396, 396, 410, 410, 450, 450, 462, 462, 470, 470, 506, 506, 638, 638, 664, 664, 667, 667, 754, 754, 764, 764, 791, 791], "q = (1/2, 1/2, 0)": [69, 69, 69, 69, 81, 81, 81, 81, 117, 117, 117, 117, 130, 130, 130, 130, 145, 145, 145, 145, 161, 161, 161, 161, 177, 177, 177, 177, 186, 186, 186, 186, 202, 202, 202, 202, 218, 218, 218, 218, 238, 238, 238, 238, 256, 256, 256, 256, 268, 268, 268, 268, 270, 270, 270, 270, 293, 293, 293, 293, 318, 318, 318, 318, 340, 340, 340, 340, 370, 370, 370, 370, 415, 415, 415, 415, 452, 452, 452, 452, 489, 489, 489, 489, 642, 642, 642, 642, 713, 713, 713, 713, 785, 785, 785, 785], "q = (0, 1/2, 1/2)": [72, 72, 85, 85, 87, 87, 90, 90, 106, 106, 115, 115, 121, 121, 138, 138, 140, 140, 145, 145, 145, 145, 156, 156, 161, 161, 173, 173, 184, 184, 184, 184, 201, 201, 211, 211, 221, 221, 222, 222, 230, 230, 239, 239, 244, 244, 249, 249, 265, 265, 266, 266, 274, 274, 275, 275, 300, 300, 308, 308, 309, 309, 330, 330, 342, 342, 354, 354, 370, 370, 383, 383, 407, 407, 409, 409, 443, 443, 455, 455, 493, 493, 497, 497, 637, 637, 644, 644, 706, 706, 707, 707, 773, 773, 784, 784], "q = (0, 0, 1/2)": [76, 76, 78, 78, 78, 78, 103, 103, 109, 109, 114, 114, 120, 120, 124, 124, 133, 133, 141, 141, 144, 144, 153, 153, 167, 167, 183, 183, 185, 185, 195, 195, 202, 202, 214, 214, 219, 219, 223, 223, 228, 228, 233, 233, 248, 248, 251, 251, 262, 262, 267, 267, 273, 273, 277, 277, 289, 289, 302, 302, 325, 325, 334, 334, 341, 341, 353, 353, 372, 372, 388, 388, 390, 390, 414, 414, 444, 444, 465, 465, 473, 473, 510, 510, 636, 636, 654, 654, 666, 666, 749, 749, 756, 756, 786, 786], "q = (1/2, 1/2, 1/2)": [78, 78, 78, 78, 90, 90, 90, 90, 112, 112, 112, 112, 136, 136, 136, 136, 146, 146, 146, 146, 154, 154, 154, 154, 169, 169, 169, 169, 186, 186, 186, 186, 199, 199, 199, 199, 219, 219, 219, 219, 231, 231, 231, 231, 252, 252, 252, 252, 261, 261, 261, 261, 280, 280, 280, 280, 302, 302, 302, 302, 321, 321, 321, 321, 345, 345, 345, 345, 372, 372, 372, 372, 409, 409, 409, 409, 451, 451, 451, 451, 494, 494, 494, 494, 640, 640, 640, 640, 705, 705, 705, 705, 780, 780, 780, 780], "q = (1/2, 0, 1/2)": [81, 81, 84, 84, 85, 85, 103, 103, 104, 104, 113, 113, 116, 116, 123, 123, 142, 142, 150, 150, 151, 151, 159, 159, 168, 168, 176, 176, 190, 190, 192, 192, 201, 201, 205, 205, 220, 220, 224, 224, 229, 229, 229, 229, 244, 244, 255, 255, 256, 256, 263, 263, 278, 278, 282, 282, 287, 287, 304, 304, 320, 320, 330, 330, 340, 340, 359, 359, 377, 377, 381, 381, 384, 384, 412, 412, 446, 446, 464, 464, 476, 476, 505, 505, 640, 640, 650, 650, 667, 667, 748, 748, 755, 755, 788, 788]}, "dispersion_cm-1": {"(ζ, 0, 0)": {"ζ = 0": [0, 0, 0, 72, 90, 92, 98, 100, 101, 113, 115, 117, 120, 127, 128, 134, 135, "…", 748, 769, 778, 782, 793], "ζ = 1/4*": [30, 33, 53, 71, 87, 93, 96, 97, 104, 105, 108, 119, 121, 125, 125, "…", 752, 762, 776, 785, 793], "ζ = 1/2": [58, 58, 59, 59, 92, 92, 102, 102, 102, 102, 110, 110, 113, 113, 134, 134, 146, 146, 152, 152, 158, 158, 164, 164, 169, 169, 184, 184, 186, 186, "…", 664, 664, 667, 667, 754, 754, 764, 764, 791, 791]}, "(0, ζ, 0)": {"ζ = 0": [0, 0, 0, 72, 90, 92, 96, 98, 101, 113, 115, 117, 119, 127, 128, 134, 137, "…", 747, 748, 778, 782, 793], "ζ = 1/4*": [23, 24, 45, 66, 73, 95, 96, 99, 101, 112, 120, 121, 121, 128, 129, "…", 748, 768, 778, 782, 790], "ζ = 1/2": [46, 46, 48, 48, 85, 85, 99, 99, 102, 102, 122, 122, 127, 127, 133, 133, 141, 141, 142, 142, 148, 148, 174, 174, 176, 176, 180, 180, 180, 180, "…", 648, 648, 697, 697, 748, 748, 780, 780, 782, 782]}, "(0, 0, ζ)": {"ζ = 0": [0, 0, 0, 72, 90, 92, 96, 98, 103, 113, 115, 117, 119, 127, 128, 134, 135, "…", 747, 760, 778, 782, 793], "ζ = 1/4*": [41, 44, 60, 81, 87, 95, 96, 99, 103, 106, 113, 115, 118, 121, 131, "…", 748, 756, 772, 781, 791], "ζ = 1/2": [76, 76, 78, 78, 78, 78, 103, 103, 109, 109, 114, 114, 120, 120, 124, 124, 133, 133, 141, 141, 144, 144, 153, 153, 167, 167, 183, 183, 185, 185, "…", 654, 654, 666, 666, 749, 749, 756, 756, 786, 786]}}, "density_of_states": {"bin_width_cm-1": 40, "percent_of_modes": [0, 4, 9, 11, 10, 11, 12, 7, 6, 6, 3, 5, 3, 0, 0, 2, 3, 2, 2, 4]}, "mean_frequency_cm-1": 305, "mean_frequency_by_element_cm-1": {"Co": 206, "Te": 189, "O": 438, "F": 264}, "debye_temperature_of_the_mean_frequency_K": 586, "widest_gap_cm-1": 103, "branch_groups": [{"branches": 84, "range_cm-1": [0, 518], "kinetic_energy_percent": {"O": 30, "Co": 29, "F": 28, "Te": 13}}, {"branches": 12, "range_cm-1": [621, 793], "kinetic_energy_percent": {"O": 91}}], "zero_point_energy_meV_per_atom": 56.8, "vibrational_free_energy_meV_per_atom": {"50 K": 57, "100 K": 55, "200 K": 44, "298 K": 24, "600 K": -73, "1000 K": -259}, "vibrational_entropy_J_per_K_mol_atoms": {"50 K": 1.5, "100 K": 5.8, "200 K": 15.2, "298 K": 22.7, "600 K": 38.2, "1000 K": 50.5}, "isochoric_heat_capacity_J_per_K_mol_atoms": {"50 K": 3.4, "100 K": 9.7, "200 K": 17.1, "298 K": 20.4, "600 K": 23.5, "1000 K": 24.4}, "isochoric_specific_heat_at_298_K_J_per_g_K": 0.491, "mean_on_site_force_constant_N_per_m": {"Co": 173, "Te": 490, "O": 223, "F": 88}, "rms_displacement_along_one_axis_at_298_K_Å": {"Co": 0.078, "Te": 0.074, "O": 0.094, "F": 0.103}, "rms_displacement_along_one_axis_at_0_K_Å": {"Co": 0.041, "Te": 0.033, "O": 0.059, "F": 0.063}, "rms_displacement_by_axis_at_298_K_Å": {"Co": {"a": 0.078, "b": 0.077, "c": 0.08}, "Te": {"a": 0.073, "b": 0.07, "c": 0.078}, "O": {"a": 0.103, "b": 0.078, "c": 0.099}, "F": {"a": 0.085, "b": 0.124, "c": 0.096}}}, "ground_state": {"method": "r²SCAN+U", "program": "dft", "energy_above_hull_meV_per_atom": 0, "magnetic_order": "antiferromagnetic"}, "notes_on_the_results": {"notes": ["The optical frequencies at Γ are without the shift of the longitudinal modes, which takes none above the highest.", "The zone's boundary is listed only where a wave doubles the cell. The softest mode there has 39% of its kinetic energy on Te, 37% on Co, 14% on O and 11% on F, and moves the atoms mostly along c.", "The forces are those of its calculated antiferromagnetic order at 0 K."]}, "run_times": {"this_property": ["r²SCAN+U single point, 115 runs (spin-polarised): from 24 s (32 atoms, 32 k-points) to 2.2 min (64 atoms, 16 k-points) on 16 vCPUs (AMD EPYC), summing to 2.7 h.", "PBEsol+U single point, 3 runs (32 atoms, spin-polarised): from 19 s (45 k-points) to 30 s (96 k-points) on 16 vCPUs (AMD EPYC), summing to 69 s.", "PBEsol+U search for the lowest filling of the orbitals (32 atoms, 8 k-points, spin-polarised, light settings): 6.6 min on 4 vCPUs (Intel Xeon).", "PBEsol+U relaxation (32 atoms, 45 k-points, spin-polarised, 6 steps): 35 s on 16 vCPUs (AMD EPYC).", "PBEsol+U single point with band energies, 2 runs (32 atoms, 96 k-points, spin-polarised): 34 s (bands at 21 k-points) and 55 s (bands at 76 k-points) on 16 vCPUs (AMD EPYC).", "PBEsol+U DFPT permittivity and Born charges with their ground state (32 atoms, 54 k-points, spin-polarised): 23 min on 16 vCPUs (AMD EPYC).", "phonopy, phonon spectrum and thermal properties from given force constants (32 atoms): 7 s on 4 vCPUs (AMD EPYC).", "phonopy, phonon density of states from given force constants (32 atoms): 3 s on 4 vCPUs (AMD EPYC).", "phonopy, phonon dispersion from given force constants (32 atoms): 1 s on 4 vCPUs (AMD EPYC).", "Together these used 50 vCPU-hours."]}}